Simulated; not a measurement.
{"formula": "MnGe4Se5", "space_group": "I4", "property": "band gap", "method": {"name": "HSE06, without phonons or spin–orbit coupling", "program": "dft", "known_error": "In our tests on eight chalcogenides of divalent manganese, HSE06 missed the measured gap by 0.3 eV on average, and was about 1 eV too narrow in the one oxide."}, "notes": ["Whether the gap is direct is judged in the zone of the magnetic cell, which is twice as large as the crystal's primitive cell and folds its bands.", "The remaining notes are on the crystal's structure and ground state.", "r²SCAN can choose the wrong magnetic order, or give one to a crystal that really has none."], "values": {"band_gap_eV": 1.08, "gap_type": "indirect", "least_direct_gap_eV": 1.17}, "structure": {"cell": {"a": 8.882, "c": 5.713}, "sites": [["Mn", "2a", 0, 0, 0], ["Ge", "8c", 0.1099, 0.2924, 0.4809], ["Se", "2a", 0, 0, 0.5217], ["Se", "8c", 0.1002, 0.2871, 0.0315]], "relaxed_in": "r²SCAN", "starting_structure": "a calculated one from the Alexandria database"}, "ground_state": {"method": "r²SCAN", "program": "dft", "energy_above_hull_meV_per_atom": 87, "band_gap_eV": 0.84, "magnetic_order": "antiferromagnetic"}, "run_times": {"this_property": ["HSE06 single point with band energies (20 atoms, 18 k-points, bands at 10 k-points, spin-polarised): 2.4 min on 16 vCPUs (AMD EPYC).", "PBEsol+U single point (20 atoms, 8 k-points, spin-polarised): 16 s on 4 vCPUs (AMD EPYC).", "HSE06 single point (20 atoms, 18 k-points, spin-polarised): 51 s on 16 vCPUs (AMD EPYC).", "Together these used 52 vCPU-minutes."]}}